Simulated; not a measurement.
{"formula": "Bi2CuSbO6", "space_group": "P2_1/c", "property": "point defect", "of": {"defect": "Nd on Bi's site"}, "method": {"name": "r²SCAN supercell at one k-point, searched from several starting structures in PBEsol, corrected for its size, and set against HSE06's band edges, with the 4f electrons of Nd held in the core, as many as Nd³⁺ has", "program": "VASP 6.6.1, with our DFT code for the band edges and the permittivity, and pydefect 0.10.1 for the correction", "known_error": "This sort of defect wasn't checked systematically, but donors' levels deeper than 0.1 eV were 0.4 eV from measured ones on average, and anion vacancies' 0.6 eV; any level at which the 4f shell of Nd gains or loses an electron is missing, and so is any charge that needs one; formation energies were 0.5 eV off for Schottky and Frenkel pairs, nearly all in halides, and a like calculation of neutral oxygen vacancies was 0.8 eV off."}, "notes": ["Charges from +2 to −2 were calculated, in a supercell of 80 atoms whose images lie 11.1 Å apart. There, at one mean-value k-point, away from Γ, VASP relaxed 16 defect structures with PBEsol, and then, with r²SCAN, the best at each charge that the defect held. A relaxation stops, often at its first step in the second functional, once it is predicted to gain under 4 meV more in the first or 8 meV in the second, and that gain is counted. One that runs out of steps may have up to 50 meV left. The size correction (after Kumagai and Oba) uses a static permittivity of 26 to 196 by axis.", "The 4f electrons of Nd are held in the core, so any band edge, level or trapping that they would bring is left out.", "An electron that might trap itself beside it wasn't sought. Only the nearest neighbours are listed, so longer bonds may be left out. In such a compound of Bi, HSE06's gap may be too wide as well as too narrow, and the levels' depths err with it. The edges' error also passes into the formation energies of charged states, and of those with a shallow or localised carrier.", "The remaining notes are on the crystal's structure and ground state.", "r²SCAN binds monovalent Cu in oxides too weakly against divalent Cu and the metal, by about 0.1 eV for each Cu atom in our test against measurement. So it makes Cu₂O unstable against CuO and Cu, though the real one is stable.", "r²SCAN puts Cu's and Ag's filled d levels too high, so such a compound's gap is typically 0.8 to 1.5 eV too narrow, and can close.", "With spin–orbit coupling a gap in r²SCAN is usually too narrow, so it needn't be nearer the real one than the gap without."], "caution": "Some of these results are doubtful; see the notes after them.", "values": {"host_band_gap_eV": 2.88, "stable_charges": [0], "further_charges_may_be_stable": true, "transition_levels": [], "formation_energy_with_fermi_level_at_valence_band_top_eV": {"0": -0.01}, "formation_energy_with_fermi_level_in_mid_gap_eV": -0.01, "growth_for_these_energies": {"favours_the_defect": "most", "chemical_potentials_from_elements_at_0_K_eV": {"Nd": -7.15, "Bi": -0.92}, "in_equilibrium_with": ["the phases into which the crystal would decompose, in its place", "solid BiSbO₄ from the Materials Project", "solid NdSbO₄ from the Materials Project"]}}, "structure": {"cell": {"a": 5.828, "b": 6.482, "c": 9.003, "beta": 126.53}, "sites": [["Bi", "4e", 0.257, 0.0576, 0.756], ["Cu", "2a", 0, 0, 0], ["Sb", "2d", 0.5, 0, 0.5], ["O", "4e", 0.1549, 0.1194, 0.4582], ["O", "4e", 0.3316, 0.7179, 0.4405], ["O", "4e", 0.362, 0.0478, 0.2347]], "relaxed_in": "r²SCAN", "starting_structure": "a calculated one from the Alexandria database"}, "ground_state": {"method": "r²SCAN", "program": "our DFT code", "energy_above_hull_meV_per_atom": 99, "magnetic_order": "none"}, "notes_on_the_results": {"notes": ["Aligned by the mean electrostatic potential, HSE06's valence-band top lies 0.93 eV below r²SCAN's, and its conduction-band bottom 0.17 eV above r²SCAN's, whose gap is 1.78 eV with the supercell's settings. These values leave out spin–orbit coupling, which narrows the ground state's gap by 0.37 eV. Unless it is said below, a deep level stays put while those edges move, so its depth changes by that edge's shift.", "At a charge of 0, it has 8 O at 2.36 to 2.81 Å, where Bi had 6 O at 2.28 to 2.66 Å. At a charge of −2, it has 8 O at 2.37 to 2.85 Å, where Bi had 6 O at 2.28 to 2.66 Å, and 2 O atoms have moved 0.7 to 0.8 Å off their sites. At a charge of +1 the defect has the localised hole. 80% of its orbital is on one Cu. The Cu's 2 bonds to O, of 1.93 Å, lengthen by 0.01 Å. Farther out, one O at 2.66 Å moves most, by 0.23 Å inwards.", "These energies put the crystal 99 meV per atom above its competing phases of other formulas, so it is taken as level with them, which narrows the chemical potentials' range or fixes them.", "The following capture's numbers are only for information, and aren't settled, since the energy of one of its two charges isn't. At a charge of +1 the defect can capture an electron from the conduction-band bottom, which frees 2.27 eV. The atoms then move, by 4.6 amu^½ Å in mass-weighted distance, and give 0.53 eV to phonons, so the emission peaks at 1.73 eV. Of that relaxation, 0.24 eV is the correction for the cell's size, mostly for the ions' polarisation beyond it. The motion and its forces are only those within the cell. By the forces that set off that motion, the phonons' mean energy is 41 meV, and so the Huang–Rhys factor is 13. That makes the band 0.35 eV wide at half its height in the cold, and 0.43 eV at 300 K. The two states' parabolas cross 1.4 eV up, which is the classical barrier to capture without light. Any error in HSE06's gap passes into these energies.", "At a charge of −2, but for the move of the conduction-band bottom to HSE06's, electrons are bound hardly more deeply than in the perfect crystal, if at all, and may lie on the host. So that charge isn't counted. A hole traps itself beside it by 0.61 eV, and in the perfect crystal by 0.51 eV, so the defect hardly binds it, and the energy and levels at a charge of +1 aren't counted. Whether a charge more negative than 0 is stable isn't known, since that turns on an energy that this method can't give.", "These numbers aren't settled, and are only for information. With the Fermi level at the valence-band top, the formation energy came out at −0.62 eV at a charge of +1, 2.78 eV at −1 and 4.32 eV at −2. A localised carrier's energy is from an orbital of the distorted cell without it, and moves with its band edge from r²SCAN to HSE06. Counted from the valence-band top, the runs put the level (+1/0) at 0.61 eV and the level (0/−2) at 2.17 eV.", "O₂ is taken as no richer than at 1000 K and 1 bar, and all else is at 0 K. No growth is in equilibrium with so unstable a crystal. Its own atoms' chemical potentials are on average 0.10 eV higher than those that are used, and one element's may be many times that, which would shift the formation energies, but not the levels. When neutral it costs about nothing, so it mixes freely with the host."]}, "run_times": {"this_property": ["Our DFT code, r²SCAN single point (20 atoms, 36 k-points): 15 s on 4 vCPUs (AMD EPYC).", "Our DFT code, HSE06 single point with band energies (20 atoms, 36 k-points, bands at 4 k-points): 81 s on 16 vCPUs (AMD EPYC).", "Our DFT code, r²SCAN single point with band energies (20 atoms, 80 k-points, bands at 4 k-points): 35 s on 4 vCPUs (Intel Xeon).", "Our DFT code, r²SCAN DFPT Γ-point phonons, permittivity and Born charges with their ground state (20 atoms, 54 k-points, further k-points of its own for the field's response): 2.1 min on 16 vCPUs (Intel Xeon).", "Our DFT code, r²SCAN DFPT Γ-point phonons with their ground state (20 atoms, 224 k-points): 2.3 min on 16 vCPUs (AMD EPYC).", "pydefect, finite-size charge corrections, 22 runs: 2 to 5 s each on 4 vCPUs, summing to 76 s.", "Its runs, timed or not, include those on the perfect crystal, and any on an element, but not those behind its hull of competing phases."]}}